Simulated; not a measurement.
{"formula": "La8Pd5Au", "space_group": "I-4", "property": "Mössbauer parameters", "of": {"nucleus": "197Au"}, "method": {"name": "r²SCAN", "program": "dft", "known_error": "Those of linear gold(I) were 11 to 38% too small, and those of square-planar gold(III) up to 1.9 mm/s off, most of all where the measured one is near zero."}, "notes": ["Spin–orbit coupling is left out, which can move the gradients at and beside Au. In our tests it moved some heavy elements' by next to nothing, and Bi's in Bi₂Se₃ by over half.", "The line was fitted to shifts from −1.47 to +2.45 mm/s, so one outside that range may be further off."], "structure": {"cell": {"a": 9.271, "c": 9.137}, "sites": [["La", "8g", 0.0568, 0.3028, 0.9318], ["La", "8g", 0.0574, 0.1858, 0.3224], ["Pd", "2a", 0, 0, 0], ["Pd", "8g", 0.128, 0.253, 0.6247], ["Au", "2c", 0, 0.5, 0.25]], "relaxed_in": "r²SCAN", "starting_structure": "a calculated one from the Alexandria database"}, "values": {"sites": {"Au": {"isomer_shift_mm_per_s": null, "quadrupole_splitting_mm_per_s": -2.31, "Vzz_1e21_V_per_m2": -21.8, "asymmetry": 0, "Vzz_axis": "along c"}}}, "ground_state": {"method": "r²SCAN", "program": "dft", "energy_above_hull_meV_per_atom": 34, "magnetic_order": "none"}, "notes_on_the_results": {"notes": ["The parameters are for atoms at rest. Velocities are for the γ ray of 77.3 keV. The splitting has the sign of eQVzz, for the ground level's tabulated quadrupole moment Q of +547 mb (Stone, IAEA, INDC(NDS)-0833, 2021).", "At Au the isomer shift comes out as +7.95 mm/s.", "By Löwdin's projections in the DFT code, Au's d orbitals hold 9.55 electrons, and dxy + dx²−y² − (dxz + dyz)/2 − dz² is −0.03, with z along the axis of Vzz. These counts move charge from anions to cations, so they compare only between sites with like neighbours, and to about 0.03 electron. A positive imbalance makes Vzz more positive, but uneven p orbitals, which aren't counted, often outweigh it.", "The isomer shift is against a source in Pt, from the density at the nucleus by a straight line that is fitted to the measured shifts of 12 sites. It misses those by nearly a fifth of their range, so the shift isn't given as a value."]}, "run_times": {"this_property": ["r²SCAN single point with electric field gradients (14 atoms, 500 k-points): 6.7 min on 4 vCPUs (Intel Xeon).", "r²SCAN single point with electric field gradients on a coarser k-mesh as a check (14 atoms, 256 k-points): 2.7 min on 4 vCPUs (Intel Xeon).", "r²SCAN single point (14 atoms, 256 k-points): 20 s on 16 vCPUs (AMD EPYC).", "Together these used 43 vCPU-minutes."]}}